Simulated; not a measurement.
{"material": "amorphous B₅₂C₄₈ at 2.981 g/cm³", "family": "covalent amorphous films", "design": {"base": "B", "second": "C", "second_percent": 48, "third": null, "third_percent": 0, "fourth": null, "fourth_percent": 0, "packing": 103}, "nominal_atomic_percent": {"B": 52.0, "C": 48.0}, "method": "One cell of this glass, which learned potentials quenched from the melt and DFT then relaxed. One cell's values scatter about the glass's. Springs hindered gas molecules from forming while it was hot, and where there is Si they also hinder any O from bonding to C or H. The density is an input. So fast a quench leaves far more dangling bonds than a real film has, and the composition may really crystallise or unmix. VASP then calculated the cells in r²SCAN+rVV10 at one k-point, without spin. A cell counts as relaxed if no force is over 0.15 eV/Å. A learned potential proposes how the ions follow a strain or a field, and directions in which it slides are pinned. That can leave one cell's modulus a fifth too high. The moduli are Voigt's averages, an upper bound. Neighbours are counted within 0.4 Å of the sum of their covalent radii but not across four-membered rings, and their means are over the atoms other than hydrogen. The mean bond length averages each kind of bond's median, and leaves out bonds to hydrogen. The formation energy is from the elements' crystals and molecules, whose runs had their own cutoff and k-meshes, with no correction. The electrons' responses are plain r²SCAN's. The spectrum is of independent electrons on a finer mesh, with the empty bands raised by HSE06's shift. The index is at 633 nm, from ε∞ in a finite field, with that spectrum's dispersion. A defect's absorption can pull a cell's index below √ε∞.", "check_against_measurements": {"summary": "Against measurements on deposited films, at their measured densities, this method's mean error, and its root-mean-square error in a change, were: Young's modulus 15% high and 31% (9 cases, and 4 with no value); index 31% high and 76% (10 cases, and 7 with no value); dielectric constant κ 4% low and 23% (13 cases, and 1 with no value). Over amorphous materials of all sorts, they were 1% high and 2% for 50 bond lengths, and 1% high and 13% for 53 coordination numbers. The index did no better than predicting no change. No formation energy or thermal conductivity was compared.", "properties": {"Young's modulus": {"bar": "missed, with an error in a change of 31%, against a bar of 22% and 143% for predicting no change", "least_change_taken_as_resolved": "37%"}, "dielectric constant κ": {"bar": "missed, with an error in a change of 23%, against a bar of 15% and 40% for predicting no change", "least_change_taken_as_resolved": "27%"}, "mean bond length": {"bar": "missed, with an error in a change of 2.7% among films, against a bar of 2% and 22% for predicting no change", "least_change_taken_as_resolved": "4%"}, "mean coordination number": {"bar": "missed, with an error in a change of 13% (15% among films), against a bar of 10% and 69% for predicting no change", "least_change_taken_as_resolved": "17%"}}, "failed": {"refractive index": "an error in a change of 76%, against a bar of 3.5% and 18% for predicting no change"}}, "atoms_in_the_cell": {"B": 52, "C": 48}, "density_g_per_cm3": 2.981, "youngs_modulus_gpa": 533.607, "mean_coordination": 4.48, "mean_bond_length_angstrom": 1.618, "formation_energy_ev_per_atom": 0.404, "pressure_gpa": 24.99, "bulk_modulus_gpa": 333.48, "shear_modulus_gpa": 216.331, "electronic_dielectric_constant": 9.989, "hse06_gap_between_levels_at_gamma_ev": 1.453, "failures": [], "structure_from_the_learned_potential": {"cubic_cell_side_angstrom": 8.592, "positions_angstrom": {"B": [[4.459, 0.495, 2.336], [6.171, 4.353, 1.419], [7.783, 6.369, 0.19], [0.058, 2.73, 1.213], [3.329, 8.212, 7.414], [6.718, 4.786, 5.11], [1.215, 7.54, 6.267], [5.549, 3.446, 4.929], [7.82, 6.997, 5.678], [4.907, 4.009, 2.49], [5.982, 4.291, 8.374], [6.331, 0.109, 7.99], [3.58, 8.542, 5.584], [4.138, 6.548, 1.956], [3.763, 1.749, 1.521], [4.919, 0.557, 0.734], [7.392, 0.092, 5.828], [7.367, 7.888, 4.254], [0.693, 4.909, 5.662], [1.952, 7.676, 2.397], [4.719, 3.561, 0.807], [1.179, 8.521, 3.691], [2.802, 5.711, 6.442], [8.338, 6.409, 3.949], [7.017, 3.359, 6.016], [1.796, 0.8, 0.433], [4.261, 1.86, 3.405], [6.727, 7.267, 2.597], [6.774, 1.76, 5.494], [7.305, 2.394, 8.39], [3.056, 7.597, 4.261], [7.069, 5.289, 7.571], [3.527, 5.755, 8.24], [4.948, 7.861, 6.751], [8.43, 8.227, 0.897], [5.329, 6.366, 4.719], [1.855, 4.265, 4.073], [0.967, 5.285, 1.903], [0.682, 1.63, 3.478], [4.625, 8.496, 3.94], [0.831, 1.091, 7.122], [7.528, 1.63, 3.909], [5.119, 1.785, 6.113], [3.024, 4.496, 2.003], [6.08, 5.831, 0.404], [4.498, 4.01, 7.664], [6.388, 1.001, 1.845], [2.299, 3.18, 0.35], [2.971, 2.169, 7.145], [7.497, 4.721, 2.457], [1.552, 6.86, 0.073], [8.323, 2.546, 5.121]], "C": [[6.079, 0.519, 6.481], [0.17, 1.97, 8.343], [2.296, 1.968, 1.342], [3.571, 7.812, 2.71], [2.386, 0.865, 7.598], [7.549, 8.55, 2.086], [7.71, 7.914, 8.18], [3.315, 4.332, 0.399], [3.066, 2.061, 4.415], [7.055, 3.698, 7.512], [2.869, 3.432, 4.99], [4.138, 1.258, 5.04], [1.958, 8.465, 5.097], [1.075, 6.417, 3.016], [1.691, 4.509, 6.724], [4.188, 4.241, 5.232], [6.73, 5.967, 6.19], [0.841, 3.241, 8.529], [5.881, 7.53, 3.884], [2.456, 6.909, 7.441], [0.714, 5.602, 0.341], [5.421, 2.92, 3.437], [4.105, 5.254, 2.816], [0.961, 4.52, 7.99], [1.754, 1.334, 4.698], [4.64, 6.599, 0.428], [1.014, 2.077, 5.853], [8.213, 4.088, 4.962], [1.625, 3.966, 2.596], [4.32, 5.163, 6.605], [4.44, 2.474, 7.379], [6.998, 5.997, 1.681], [0.629, 6.357, 5.417], [4.126, 5.434, 4.282], [6.191, 1.465, 0.325], [1.363, 8.049, 1.005], [7.659, 4.981, 3.908], [1.585, 5.822, 4.332], [4.827, 2.069, 0.177], [5.257, 6.379, 6.276], [1.225, 2.5, 2.271], [8.268, 0.344, 3.336], [7.338, 3.292, 1.871], [2.085, 3.12, 6.267], [8.491, 8.245, 6.91], [2.957, 6.185, 4.831], [4.694, 7.951, 8.367], [6.616, 2.298, 2.801]]}}, "structure_relaxed_by_dft": {"cubic_cell_side_angstrom": 8.592, "positions_angstrom": {"B": [[4.375, 0.535, 2.328], [6.263, 4.342, 1.423], [7.81, 6.44, 8.528], [0.384, 3.716, 1.684], [3.503, 8.085, 7.608], [6.719, 4.688, 5.09], [0.965, 7.691, 6.014], [5.506, 3.329, 4.912], [7.707, 6.856, 5.53], [5.001, 4.08, 2.526], [6.163, 4.169, 8.36], [6.369, 0.174, 7.966], [3.266, 0.249, 6.168], [4.299, 6.594, 2.061], [3.727, 1.67, 1.358], [4.977, 0.529, 0.785], [7.363, 8.563, 5.788], [7.287, 7.781, 4.198], [0.603, 4.9, 5.84], [1.985, 7.628, 2.223], [4.824, 3.613, 0.684], [0.765, 7.973, 3.642], [2.838, 5.728, 6.493], [8.267, 6.334, 3.973], [7.085, 3.275, 5.991], [1.982, 0.755, 0.249], [4.137, 1.906, 3.313], [6.654, 7.158, 2.509], [6.762, 1.715, 5.489], [7.33, 2.417, 0.407], [2.99, 7.683, 4.346], [7.092, 5.238, 7.519], [3.621, 5.765, 8.505], [5.059, 7.842, 6.825], [8.408, 8.289, 0.847], [5.192, 6.432, 4.718], [1.793, 4.228, 4.151], [0.293, 5.613, 1.706], [0.613, 1.589, 3.486], [4.657, 0.017, 3.866], [0.548, 1.346, 7.076], [7.525, 1.561, 3.917], [5.095, 1.692, 6.028], [2.974, 4.466, 2.082], [6.245, 5.785, 0.348], [4.739, 3.979, 7.483], [6.317, 0.928, 1.879], [2.282, 3.27, 0.385], [3.025, 2.232, 7.126], [7.658, 4.549, 2.442], [1.591, 6.96, 8.588], [8.38, 2.518, 5.035]], "C": [[6.099, 0.506, 6.451], [8.514, 2.477, 8.077], [2.254, 1.945, 1.195], [3.479, 7.84, 2.729], [2.526, 0.844, 7.431], [7.465, 8.471, 2.036], [7.735, 7.999, 8.126], [3.365, 4.324, 0.541], [3.051, 2.008, 4.402], [7.328, 3.551, 7.487], [2.885, 3.4, 5.035], [4.038, 1.023, 5.058], [1.731, 8.459, 4.851], [1.028, 6.484, 2.977], [1.696, 4.517, 6.783], [4.2, 4.223, 5.222], [6.684, 5.881, 6.155], [0.78, 3.493, 0.157], [5.788, 7.49, 3.791], [2.712, 6.784, 7.666], [0.675, 5.819, 0.184], [5.378, 2.878, 3.38], [4.059, 5.254, 2.842], [1.015, 4.659, 8.026], [1.689, 1.35, 4.644], [4.84, 6.566, 0.542], [1.047, 2.092, 5.829], [8.28, 4.048, 4.975], [1.734, 3.695, 2.738], [4.325, 5.11, 6.542], [4.483, 2.472, 7.332], [7.111, 5.901, 1.683], [0.603, 6.311, 5.435], [4.11, 5.429, 4.3], [6.185, 1.415, 0.329], [1.358, 8.16, 0.954], [7.653, 4.893, 3.897], [1.623, 5.804, 4.293], [4.82, 2.063, 0.167], [5.232, 6.374, 6.25], [1.399, 2.358, 2.36], [8.204, 0.255, 3.267], [7.373, 3.122, 1.833], [2.074, 3.129, 6.313], [8.565, 8.456, 6.892], [2.958, 6.241, 4.872], [4.866, 7.915, 8.447], [6.595, 2.189, 2.803]]}}, "run_times": ["melt and quenches on learned NEPs in LAMMPS, and an anneal on PET-MAD-S 1.6, 6 runs (100 atoms): 4,508 to 6,473 s each on 4 vCPUs (AMD EPYC).", "r²SCAN+rVV10 relaxation in VASP, 6 runs (100 atoms): 276 to 836 s each on 16 vCPUs (AMD EPYC, Intel Xeon).", "r²SCAN response to a field in VASP, 3 runs (100 atoms): 490 to 884 s each on 16 vCPUs (AMD EPYC, Intel Xeon).", "r²SCAN+rVV10 force constants in VASP, 3 runs (100 atoms): 371 to 973 s each on 16 vCPUs (AMD EPYC, Intel Xeon).", "r²SCAN+rVV10 elastic constants in VASP, 6 runs (100 atoms): 525 to 1,221 s each on 16 vCPUs (AMD EPYC, Intel Xeon).", "HSE06 levels in VASP, 4 runs (100 atoms): 29 to 61 s each on 16 vCPUs (AMD EPYC, Intel Xeon).", "r²SCAN optical spectrum in VASP, 4 runs (100 atoms): 181 to 189 s each on 16 vCPUs (AMD EPYC).", "r²SCAN response to a field in VASP, with no result: 1,075 s on 16 vCPUs (Intel Xeon)."]}